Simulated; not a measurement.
{"material": "amorphous SiO₂/largely crystalline HfO₂ with an oxide layer of 75% Eu and 25% Pr", "family": "dipole layers between amorphous silica and largely crystalline hafnia", "design": {"dopant": "Eu", "codopant": "Pr", "share": 25}, "added_cations_1e14_per_cm2": {"Eu": 5.44, "Pr": 1.81}, "method": "Learned potentials made this structure. NEP89 quenched the two films, and PET-MAD relaxed them, and then, with every mass set to 25 u, melted the middle of the stack at 5000 K, held it at 3200 K for 4.5 ps, cooled it to 1400 K in 9 ps and then to 100 K, and relaxed it. r²SCAN in VASP at 420 eV (PAW, Γ point, dipole correction) then relaxed it for up to 12 steps, towards 0.12 eV/Å. Atoms tagged 0 stayed where the potentials put them, and those tagged 2 moved as one body. A threshold shift is the vacuum step of a blank, which is the same stack with a layer of HfO₂, less this stack's. The learned potential is poor for open 4f shells, so it melted Y in place of Eu, and only the DFT relaxation tells the two apart. There Eu is trivalent, with its 4f electrons held in the core, so their levels are left out of the gap. The learned potential is poor for open 4f shells, so it melted La in place of Pr, and only the DFT relaxation tells the two apart. There Pr is trivalent, with its 4f electrons held in the core, so their levels are left out of the gap. Our DFT code has no PAW file of Eu, Gd or Yb with 4f in the core, so VASP calculated these cells. The undoped ones are our DFT code's.", "check_against_measurements": "This method missed its check: for six elements, differences between mean shifts were 0.32 V off, where 0.25 was allowed and predicting no change gives 0.44. That supports a large change's direction, and not its size. The other quantities are unchecked. No measured shift was compared for Eu. No measured shift was compared for Pr.", "limits": "There is no silicon channel, gate metal or fixed charge, and the layer was put at the interface by hand. The potentials have no explicit long-range electrostatics. PET-MAD's energies favour large dipoles more than r²SCAN's do, so it probably exaggerates differences between layers. The slab's free faces can set its gap. The melt's height is fixed by an assumed volume for each oxide, which the added thickness mostly repeats.", "note": "This is one small glass. Its step scatters from glass to glass by 0.6 to 1.2 V, depending on the layer, so only the mean of many is a prediction. A state's shares are of its weight inside VASP's PAW spheres, and another division would give other shares.", "caution": "Some of these results are doubtful; see the notes after them.", "zero_of_the_shifts": "The blank only adds HfO₂ to HfO₂, which should shift nothing, yet its vacuum step lies 0.26 ± 0.05 V from that of the stack with no layer, for an unknown cause. So the zero of these shifts is unsure by about that much, and those from the blank were mostly more negative than the measured ones.", "threshold_shift_of_all_cells_V": {"mean": -0.383, "standard_error": 0.066, "cells": 128, "mean_from_the_stack_with_no_layer": -0.118}, "r2SCAN": {"vacuum_step_hafnia_less_silica_eV": -0.685, "slab_gap_eV": 4.079, "highest_filled_state_shares": {"O": 0.89, "Si": 0.0, "Hf": 0.02, "Pr": 0.01, "Eu": 0.08}, "lowest_empty_state_shares": {"O": 0.23, "Si": 0.04, "Hf": 0.41, "Pr": 0.02, "Eu": 0.31}, "threshold_shift_V": -0.959, "largest_force_left_eV_per_angstrom": 0.114, "dopants": {"Eu": {"effective_coordination_number": 5.46, "oxygen_bond_angstrom": 2.29, "share_of_its_oxygens_on_Si": 0.23, "share_of_its_oxygens_on_Hf": 0.77}, "Pr": {"effective_coordination_number": 5.82, "oxygen_bond_angstrom": 2.443, "share_of_its_oxygens_on_Si": 0.27, "share_of_its_oxygens_on_Hf": 0.82}}, "Si_O_Si_bridges": 45, "oxygens_on_one_Si": 6, "O_O_bonds": 0}, "structure_from_the_learned_potentials": {"cell_angstrom": [10.5, 10.5, 30.0], "elements": "O O O O O O Si Si Si O O O Si O Si Si Si Si O O O O O Si O O O Si O O Si O O O Si O O O Si O O Si O O O O O Si Si O Si O O O O O Si O O Si O Si O Si Si Si O O Si O O O O Hf Hf O Hf Hf O O Hf O O O Hf O O O O O O O Hf O Hf O O O O O Hf Hf O O O Hf Hf Hf O Hf O Hf O O O Hf O Hf O O O O O Hf O O O O O Hf O O Hf O Hf O O O Hf O O Hf Hf O O O O O Pr O O Eu O O O Eu Eu O O Eu O Eu Eu Pr", "tags": "11001100000011010001100001110101101101101100000100001011100001010101011112222112122221212122212121222122211211112112121221211112221211111111221211111111111111111111", "positions_angstrom": [[0.237, 5.576, 12.818], [3.868, 7.911, 10.695], [2.245, 6.961, 6.258], [9.739, 0.756, 5.471], [0.99, 1.247, 11.451], [6.15, 0.317, 11.007], [4.377, 3.445, 7.039], [8.325, 4.834, 6.82], [2.793, 5.748, 7.186], [3.972, 4.904, 6.407], [1.731, 2.239, 9.109], [9.006, 8.667, 5.799], [5.575, 0.387, 12.57], [4.64, 9.559, 12.614], [6.05, 4.673, 9.047], [7.793, 1.664, 13.737], [5.438, 9.182, 6.876], [8.047, 7.608, 6.596], [8.058, 1.578, 7.242], [3.012, 2.974, 11.162], [3.555, 6.543, 15.102], [2.16, 9.079, 8.008], [0.265, 2.458, 7.048], [9.608, 6.411, 8.83], [4.755, 3.789, 8.6], [7.006, 3.878, 10.097], [3.448, 5.471, 11.131], [0.729, 10.134, 11.529], [3.973, 8.956, 6.2], [8.399, 4.694, 12.212], [6.451, 1.424, 7.12], [7.471, 2.367, 12.292], [5.531, 4.23, 12.18], [10.213, 9.863, 7.678], [9.971, 4.962, 11.565], [0.336, 3.71, 10.943], [1.187, 9.284, 5.601], [5.57, 6.058, 9.722], [3.919, 2.487, 14.32], [9.506, 5.06, 7.932], [9.583, 5.999, 10.378], [3.856, 4.117, 11.924], [5.422, 9.258, 8.519], [1.712, 4.614, 7.658], [3.032, 2.526, 6.926], [6.487, 8.022, 6.469], [5.645, 2.652, 6.408], [4.019, 6.499, 9.978], [9.346, 2.083, 6.382], [3.34, 6.514, 8.499], [2.411, 8.58, 6.473], [6.914, 4.845, 7.666], [6.802, 0.364, 13.646], [8.411, 7.38, 8.205], [0.477, 9.56, 10.062], [10.114, 9.689, 12.538], [1.496, 2.563, 10.682], [0.404, 7.352, 8.602], [8.251, 6.157, 5.883], [1.647, 2.975, 7.68], [6.047, 0.08, 6.316], [3.593, 9.335, 11.386], [5.942, 1.275, 8.653], [7.086, 3.808, 11.703], [10.173, 9.781, 6.057], [5.359, 0.061, 9.571], [8.738, 3.546, 5.898], [3.837, 10.45, 10.197], [0.667, 8.96, 8.622], [2.838, 1.709, 15.157], [2.14, 9.466, 12.044], [5.006, 3.312, 15.183], [2.109, 1.747, 19.796], [2.017, 4.403, 22.996], [9.014, 4.397, 23.002], [0.265, 0.262, 22.705], [0.27, 6.987, 24.098], [7.152, 8.15, 20.348], [7.368, 6.615, 19.001], [7.268, 5.512, 22.718], [9.68, 2.502, 15.788], [7.268, 0.263, 22.712], [5.519, 5.843, 24.529], [0.249, 2.984, 22.514], [3.766, 1.734, 24.098], [2.033, 4.113, 20.904], [2.015, 0.594, 24.515], [3.815, 6.738, 18.643], [5.513, 3.031, 24.482], [2.068, 9.381, 20.922], [2.025, 8.287, 24.461], [3.784, 8.236, 22.509], [0.261, 1.735, 24.097], [0.373, 7.186, 14.988], [3.775, 6.989, 24.097], [9.087, 1.687, 20.17], [9.02, 8.284, 24.475], [7.186, 6.621, 14.761], [2.021, 5.847, 24.521], [2.008, 3.034, 24.464], [5.52, 9.649, 22.993], [0.433, 8.27, 20.301], [9.016, 0.589, 24.522], [3.769, 0.263, 22.703], [5.525, 8.285, 24.472], [7.421, 2.707, 20.501], [5.469, 10.495, 18.928], [5.519, 4.398, 23.005], [5.51, 9.448, 20.839], [3.753, 2.866, 20.415], [9.109, 6.217, 16.796], [5.502, 5.439, 19.167], [5.511, 0.588, 24.52], [0.356, 1.062, 16.412], [2.073, 6.869, 20.49], [7.264, 1.735, 24.104], [3.729, 4.169, 18.898], [9.016, 9.648, 22.995], [5.554, 1.641, 20.193], [9.023, 5.841, 24.526], [3.774, 2.984, 22.516], [0.003, 6.614, 19.07], [3.772, 5.511, 22.713], [3.51, 7.675, 16.794], [5.118, 1.274, 17.49], [5.421, 4.193, 20.914], [6.921, 3.856, 18.952], [9.007, 3.032, 24.48], [7.262, 2.982, 22.519], [2.018, 9.653, 22.989], [2.03, 8.95, 16.32], [0.266, 5.51, 22.712], [3.704, 8.118, 20.366], [5.298, 8.273, 16.467], [0.338, 2.717, 20.368], [0.027, 4.147, 15.185], [8.614, 3.069, 17.3], [9.017, 8.89, 20.797], [1.968, 5.431, 19.068], [8.976, 4.164, 20.839], [0.264, 8.234, 22.512], [7.272, 6.989, 24.104], [0.179, 7.605, 17.124], [7.274, 8.233, 22.514], [3.798, 9.415, 18.707], [1.78, 6.155, 17.111], [0.658, 9.072, 18.522], [4.638, 1.662, 13.059], [0.128, 9.737, 14.716], [5.423, 6.932, 20.586], [0.499, 3.942, 18.809], [7.346, 7.744, 16.83], [7.023, 9.305, 18.662], [9.299, 1.242, 14.134], [7.599, 2.762, 14.934], [8.963, 4.945, 18.57], [9.148, 5.871, 14.547], [5.818, 5.247, 17.052], [3.306, 3.968, 13.482], [1.701, 5.497, 14.683], [9.226, 8.832, 16.338], [6.375, 2.974, 16.9], [5.402, 5.513, 14.944], [2.29, 0.575, 17.43]]}, "structure_after_r2SCAN": {"cell_angstrom": [10.5, 10.5, 30.0], "elements": "O O O O O O Si Si Si O O O Si O Si Si Si Si O O O O O Si O O O Si O O Si O O O Si O O O Si O O Si O O O O O Si Si O Si O O O O O Si O O Si O Si O Si Si Si O O Si O O O O Hf Hf O Hf Hf O O Hf O O O Hf O O O O O O O Hf O Hf O O O O O Hf Hf O O O Hf Hf Hf O Hf O Hf O O O Hf O Hf O O O O O Hf O O O O O Hf O O Hf O Hf O O O Hf O O Hf Hf O O O O O Pr O O Eu O O O Eu Eu O O Eu O Eu Eu Pr", "tags": "11001100000011010001100001110101101101101100000100001011100001010101011112222112122221212122212121222122211211112112121221211112221211111111221211111111111111111111", "positions_angstrom": [[0.291, 5.578, 12.746], [3.825, 7.89, 10.696], [2.245, 6.961, 6.258], [9.739, 0.756, 5.471], [0.98, 1.219, 11.447], [6.195, 0.246, 10.984], [4.377, 3.445, 7.039], [8.325, 4.834, 6.82], [2.793, 5.748, 7.186], [3.972, 4.904, 6.407], [1.731, 2.239, 9.109], [9.006, 8.667, 5.799], [5.621, 0.317, 12.546], [4.673, 9.498, 12.599], [6.05, 4.673, 9.047], [7.845, 1.603, 13.677], [5.438, 9.182, 6.876], [8.047, 7.608, 6.596], [8.058, 1.578, 7.242], [3.018, 2.925, 11.154], [3.611, 6.574, 15.092], [2.16, 9.079, 8.008], [0.265, 2.458, 7.048], [9.608, 6.411, 8.83], [4.755, 3.789, 8.6], [7.02, 3.86, 10.066], [3.488, 5.422, 11.113], [0.718, 10.106, 11.54], [3.973, 8.956, 6.2], [8.428, 4.646, 12.181], [6.451, 1.424, 7.12], [7.515, 2.306, 12.229], [5.566, 4.168, 12.15], [10.213, 9.863, 7.678], [9.993, 4.934, 11.533], [0.345, 3.684, 10.914], [1.187, 9.284, 5.601], [5.579, 6.062, 9.72], [3.927, 2.401, 14.256], [9.506, 5.06, 7.932], [9.571, 5.984, 10.367], [3.889, 4.058, 11.895], [5.422, 9.258, 8.519], [1.712, 4.614, 7.658], [3.032, 2.526, 6.926], [6.487, 8.022, 6.469], [5.645, 2.652, 6.408], [4.021, 6.488, 9.978], [9.346, 2.083, 6.382], [3.34, 6.514, 8.499], [2.411, 8.58, 6.473], [6.914, 4.845, 7.666], [6.861, 0.294, 13.602], [8.411, 7.38, 8.205], [0.496, 9.55, 10.061], [10.112, 9.625, 12.535], [1.498, 2.528, 10.683], [0.404, 7.352, 8.602], [8.251, 6.157, 5.883], [1.647, 2.975, 7.68], [6.047, 0.08, 6.316], [3.595, 9.322, 11.389], [5.942, 1.275, 8.653], [7.122, 3.754, 11.67], [10.173, 9.781, 6.057], [5.371, 0.051, 9.571], [8.738, 3.546, 5.898], [3.855, 10.448, 10.212], [0.667, 8.96, 8.622], [2.829, 1.587, 15.037], [2.151, 9.473, 12.058], [4.986, 3.212, 15.152], [2.137, 1.691, 19.676], [2.021, 4.27, 22.901], [9.018, 4.264, 22.908], [0.269, 0.129, 22.61], [0.275, 6.854, 24.003], [7.148, 8.11, 20.27], [7.361, 6.609, 18.923], [7.272, 5.379, 22.623], [9.679, 2.485, 15.724], [7.272, 0.13, 22.617], [5.524, 5.71, 24.434], [0.254, 2.85, 22.419], [3.771, 1.601, 24.002], [2.052, 4.022, 20.813], [2.019, 0.461, 24.42], [3.843, 6.672, 18.575], [5.518, 2.898, 24.387], [2.076, 9.268, 20.85], [2.03, 8.153, 24.366], [3.788, 8.103, 22.414], [0.266, 1.602, 24.002], [0.442, 7.258, 14.916], [3.779, 6.856, 24.002], [9.135, 1.617, 20.066], [9.025, 8.151, 24.38], [7.164, 6.7, 14.687], [2.025, 5.714, 24.426], [2.013, 2.9, 24.369], [5.525, 9.515, 22.898], [0.436, 8.19, 20.229], [9.021, 0.456, 24.427], [3.774, 0.13, 22.608], [5.529, 8.152, 24.377], [7.477, 2.619, 20.418], [5.408, 10.412, 18.894], [5.524, 4.265, 22.91], [5.484, 9.374, 20.757], [3.78, 2.812, 20.325], [9.15, 6.28, 16.706], [5.512, 5.393, 19.11], [5.516, 0.455, 24.425], [0.399, 1.105, 16.352], [2.084, 6.775, 20.406], [7.268, 1.602, 24.01], [3.746, 4.116, 18.806], [9.02, 9.515, 22.9], [5.59, 1.582, 20.094], [9.028, 5.708, 24.431], [3.779, 2.851, 22.421], [0.035, 6.58, 18.987], [3.776, 5.378, 22.618], [3.543, 7.7, 16.78], [4.883, 1.192, 17.492], [5.386, 4.127, 20.83], [6.926, 3.819, 18.927], [9.012, 2.899, 24.385], [7.267, 2.848, 22.424], [2.023, 9.519, 22.894], [2.055, 8.961, 16.273], [0.271, 5.376, 22.617], [3.695, 8.016, 20.301], [5.275, 8.392, 16.436], [0.371, 2.65, 20.271], [-0.019, 4.167, 15.182], [8.604, 2.988, 17.245], [9.018, 8.807, 20.724], [1.987, 5.371, 18.978], [8.998, 4.056, 20.767], [0.269, 8.101, 22.417], [7.277, 6.855, 24.009], [0.221, 7.624, 17.06], [7.278, 8.1, 22.419], [3.756, 9.317, 18.652], [1.797, 6.159, 17.048], [0.659, 9.044, 18.48], [4.688, 1.605, 13.002], [0.261, 9.784, 14.704], [5.439, 6.871, 20.515], [0.537, 3.894, 18.728], [7.365, 7.819, 16.756], [7.013, 9.319, 18.623], [9.369, 1.232, 14.052], [7.599, 2.679, 14.88], [8.967, 4.914, 18.468], [9.163, 5.97, 14.44], [5.85, 5.193, 16.994], [3.347, 3.904, 13.448], [1.736, 5.492, 14.66], [9.306, 8.889, 16.25], [6.322, 2.868, 16.893], [5.423, 5.462, 14.842], [2.36, 0.564, 17.385]]}, "notes_on_the_results": {"known_limit": "Where our DFT code holds a lanthanide's 4f shell in the core, it uses pslibrary's PAW files with an added f projector. That projector was set by agreement with VASP, so a repeat in VASP isn't wholly independent. "}, "run_times": ["melt and quench of 2 cells with the learned potential PET-MAD, 64 runs (164 atoms): 2,054 to 5,279 s each on 4 vCPUs (AMD EPYC, Intel Xeon).", "r²SCAN relaxation in VASP, 128 runs (164 atoms): 1,186 to 5,922 s each on 16 vCPUs (AMD EPYC, Intel Xeon).", "HSE06 single point in VASP, 4 runs (164 atoms): 1,214 to 2,394 s each on 16 vCPUs (AMD EPYC)."]}